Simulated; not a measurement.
{"material": "amorphous TaYO₄ on GaN", "family": "amorphous insulators on GaN and silicon carbide", "design": {"channel": "GaN", "host": "Y", "guest": "Ta", "share": 0.5, "nitrogen": 0}, "what": "one periodic stack of amorphous TaYO₄ and GaN(0001), with two interfaces", "formula": "Ga120Ta17Y17H18N120O77", "method": "Quenched from the melt with the learned potential PET-MAD, and partly relaxed in r²SCAN with the channel's inner planes held. The barriers use this stack's line-up, HSE06 edges for the channel, and dielectric-dependent PBE0 edges for the vibrating glass. The channel is two mirrored halves, whose backs are capped with hydrogen and face each other across a gap.", "check_against_measurements": {"summary": "Barriers for holes were compared with 18 photoemission values from three groups, mostly of simple oxides on GaN. A change of insulator within one group's values was 0.63 eV off, against 1.03 eV for predicting no change, but among the metal oxides alone it was hardly better than predicting no change. Barriers for electrons failed the same check (1.6 eV off, no better than no change), and oxynitrides, the interface's own dipole and the other properties are unchecked.", "properties": {"barrier for holes": {"bar": "missed, with an error in a change of 0.63 eV, where 0.5 was allowed and predicting no change gives 1.03", "least_change_taken_as_resolved": "0.65 eV"}}, "failed": {"barrier for electrons": "an error in a change of 1.63 eV, against a bar of 0.50 and 1.60 for predicting no change"}}, "known_limit": "Against 12 measured cases on GaN and SiC, ten of this method's conduction edges were within about 0.8 eV, as often high as low. MgO's was about 3 eV too low, and that of an oxide of Al and Ti 1.5 eV too high. So a change in the barrier for electrons between insulators was no better than predicting none.", "caveats": ["By our own rule, a cell is partly crystallised if its cations' strongest Bragg peak is over half a perfect crystal's. Glassy ones have 0.15 to 0.4 of it, and some lie between.", "The hybrid's gaps of these glasses can miss those of real films by about 2 eV either way. Silica's is 9.9 eV against a measured 8.9 (Afanas'ev and Stesmans, 2000), and MgO's barriers on GaN are 2.3 eV for holes and 0.1 for electrons, against a measured 1.2 and 2.8 (Supardan and colleagues, 2019)."], "against_photoemission": "This very pair wasn't compared. In the check's Ta₂O₅ on GaN, the insulator's conduction edge over the channel's valence edge is 0.78 eV above one group's measured value, and the barrier for holes is 0.44 eV above one group's measured value. This design may miss by another amount.", "quench_ps": 13.8, "partly_crystallised": false, "strongest_bragg_peak_of_the_cations": 0.31, "barriers_ev": {"electrons": 1.661, "holes": 1.115}, "r2scan_gap_at_one_k_point_ev": 2.182, "largest_force_left_ev_angstrom": 0.057, "structure_from_learned_potential": {"lattice_angstrom": [[9.567, 5.524, 0.0], [-9.567, 5.524, 0.0], [0.0, 0.0, 45.609]], "sites_fractional": [["Ga", 0.9933, 0.4964, 0.6154], ["Ga", 0.1588, 0.8336, 0.616], ["Ga", 0.9956, 0.9972, 0.616], ["Ga", 0.1646, 0.3298, 0.6141], ["Ga", 0.3302, 0.6619, 0.6128], ["Ga", 0.3273, 0.1625, 0.6186], ["Ga", 0.4987, 0.5051, 0.6146], ["Ga", 0.6629, 0.8343, 0.6148], ["Ga", 0.4907, 0.9942, 0.614], ["Ga", 0.6587, 0.3345, 0.6136], ["Ga", 0.8282, 0.6651, 0.6168], ["Ga", 0.8279, 0.1656, 0.6156], ["N", 0.1602, 0.6655, 0.6023], ["N", 0.327, 0.9983, 0.6014], ["N", 0.163, 0.162, 0.6018], ["N", 0.3285, 0.4956, 0.5993], ["N", 0.4963, 0.8309, 0.6001], ["N", 0.4909, 0.3315, 0.6022], ["N", 0.6651, 0.6698, 0.6006], ["N", 0.8319, 0.0022, 0.6016], ["N", 0.6601, 0.1651, 0.6016], ["N", 0.8285, 0.4989, 0.601], ["N", 0.9942, 0.8312, 0.6011], ["N", 0.9961, 0.3303, 0.6018], ["Ga", 0.1654, 0.6669, 0.5587], ["Ga", 0.3321, 0.0001, 0.5586], ["Ga", 0.1666, 0.1655, 0.5589], ["Ga", 0.333, 0.4992, 0.5575], ["Ga", 0.5001, 0.833, 0.5577], ["Ga", 0.4977, 0.3326, 0.5588], ["Ga", 0.6669, 0.6672, 0.5583], ["Ga", 0.8337, 0.0005, 0.5586], ["Ga", 0.666, 0.1665, 0.5584], ["Ga", 0.833, 0.5008, 0.5584], ["Ga", 0.9992, 0.833, 0.5587], ["Ga", 0.9996, 0.3329, 0.5585], ["N", 0.0, 0.5, 0.5442], ["N", 0.1667, 0.8333, 0.5442], ["N", 0.0, 0.0, 0.5442], ["N", 0.1667, 0.3333, 0.5442], ["N", 0.3333, 0.6667, 0.5442], ["N", 0.3333, 0.1667, 0.5442], ["N", 0.5, 0.5, 0.5442], ["N", 0.6667, 0.8333, 0.5442], ["N", 0.5, 0.0, 0.5442], ["N", 0.6667, 0.3333, 0.5442], ["N", 0.8333, 0.6667, 0.5442], ["N", 0.8333, 0.1667, 0.5442], ["Ga", 0.0, 0.5, 0.5013], ["Ga", 0.1667, 0.8333, 0.5013], ["Ga", 0.0, 0.0, 0.5013], ["Ga", 0.1667, 0.3333, 0.5013], ["Ga", 0.3333, 0.6667, 0.5013], ["Ga", 0.3333, 0.1667, 0.5013], ["Ga", 0.5, 0.5, 0.5013], ["Ga", 0.6667, 0.8333, 0.5013], ["Ga", 0.5, 0.0, 0.5013], ["Ga", 0.6667, 0.3333, 0.5013], ["Ga", 0.8333, 0.6667, 0.5013], ["Ga", 0.8333, 0.1667, 0.5013], ["N", 0.1667, 0.6667, 0.4873], ["N", 0.3333, 1.0, 0.4873], ["N", 0.1667, 0.1667, 0.4873], ["N", 0.3333, 0.5, 0.4873], ["N", 0.5, 0.8333, 0.4873], ["N", 0.5, 0.3333, 0.4873], ["N", 0.6667, 0.6667, 0.4873], ["N", 0.8333, 1.0, 0.4873], ["N", 0.6667, 0.1667, 0.4873], ["N", 0.8333, 0.5, 0.4873], ["N", 0.0, 0.8333, 0.4873], ["N", 1.0, 0.3333, 0.4873], ["Ga", 0.1667, 0.6667, 0.4443], ["Ga", 0.3333, 1.0, 0.4443], ["Ga", 0.1667, 0.1667, 0.4443], ["Ga", 0.3333, 0.5, 0.4443], ["Ga", 0.5, 0.8333, 0.4443], ["Ga", 0.5, 0.3333, 0.4443], ["Ga", 0.6667, 0.6667, 0.4443], ["Ga", 0.8333, 1.0, 0.4443], ["Ga", 0.6667, 0.1667, 0.4443], ["Ga", 0.8333, 0.5, 0.4443], ["Ga", 0.0, 0.8333, 0.4443], ["Ga", 1.0, 0.3333, 0.4443], ["N", 0.0, 0.5, 0.4303], ["N", 0.1667, 0.8333, 0.4303], ["N", 0.0, 0.0, 0.4303], ["N", 0.1667, 0.3333, 0.4303], ["N", 0.3333, 0.6667, 0.4303], ["N", 0.3333, 0.1667, 0.4303], ["N", 0.5, 0.5, 0.4303], ["N", 0.6667, 0.8333, 0.4303], ["N", 0.5, 0.0, 0.4303], ["N", 0.6667, 0.3333, 0.4303], ["N", 0.8333, 0.6667, 0.4303], ["N", 0.8333, 0.1667, 0.4303], ["Ga", 0.0, 0.5, 0.3874], ["Ga", 0.1667, 0.8333, 0.3874], ["Ga", 0.0, 0.0, 0.3874], ["Ga", 0.1667, 0.3333, 0.3874], ["Ga", 0.3333, 0.6667, 0.3874], ["Ga", 0.3333, 0.1667, 0.3874], ["Ga", 0.5, 0.5, 0.3874], ["Ga", 0.6667, 0.8333, 0.3874], ["Ga", 0.5, 0.0, 0.3874], ["Ga", 0.6667, 0.3333, 0.3874], ["Ga", 0.8333, 0.6667, 0.3874], ["Ga", 0.8333, 0.1667, 0.3874], ["N", 0.1667, 0.6667, 0.3734], ["N", 0.3333, 1.0, 0.3734], ["N", 0.1667, 0.1667, 0.3734], ["N", 0.3333, 0.5, 0.3734], ["N", 0.5, 0.8333, 0.3734], ["N", 0.5, 0.3333, 0.3734], ["N", 0.6667, 0.6667, 0.3734], ["N", 0.8333, 1.0, 0.3734], ["N", 0.6667, 0.1667, 0.3734], ["N", 0.8333, 0.5, 0.3734], ["N", 0.0, 0.8333, 0.3734], ["N", 1.0, 0.3333, 0.3734], ["H", 0.3333, 1.0, 0.351], ["H", 0.1667, 0.1667, 0.351], ["H", 0.3333, 0.5, 0.351], ["H", 0.5, 0.8333, 0.351], ["H", 0.6667, 0.6667, 0.351], ["H", 0.6667, 0.1667, 0.351], ["H", 0.8333, 0.5, 0.351], ["H", 0.0, 0.8333, 0.351], ["H", 1.0, 0.3333, 0.351], ["Ga", 0.0023, 0.5019, 0.0038], ["Ga", 0.173, 0.8417, 0.9991], ["Ga", 0.0015, 0.9992, 0.0005], ["Ga", 0.1682, 0.3352, 0.9977], ["Ga", 0.3311, 0.6658, 0.0002], ["Ga", 0.3357, 0.1724, 0.9977], ["Ga", 0.5061, 0.5051, 0.0005], ["Ga", 0.6644, 0.8301, 0.0015], ["Ga", 0.5002, 0.9976, 0.9988], ["Ga", 0.6687, 0.3338, 0.0066], ["Ga", 0.8353, 0.6696, 0.0006], ["Ga", 0.8386, 0.1605, 0.9971], ["N", 0.1699, 0.6729, 0.0147], ["N", 0.3397, 0.0076, 0.013], ["N", 0.1685, 0.1694, 0.0132], ["N", 0.3346, 0.5004, 0.0134], ["N", 0.4985, 0.8329, 0.0146], ["N", 0.5019, 0.3347, 0.0144], ["N", 0.6705, 0.6686, 0.0153], ["N", 0.8321, 0.997, 0.0141], ["N", 0.6714, 0.1655, 0.0116], ["N", 0.8328, 0.5015, 0.0155], ["N", 0.0038, 0.8342, 0.0144], ["N", 0.9995, 0.3298, 0.0135], ["Ga", 0.1684, 0.6689, 0.0572], ["Ga", 0.3342, 0.0012, 0.0562], ["Ga", 0.1671, 0.1674, 0.0562], ["Ga", 0.3329, 0.4998, 0.0564], ["Ga", 0.4995, 0.8329, 0.057], ["Ga", 0.4982, 0.3331, 0.0575], ["Ga", 0.6673, 0.667, 0.0575], ["Ga", 0.8334, 0.9996, 0.0568], ["Ga", 0.6677, 0.1645, 0.0567], ["Ga", 0.8341, 0.5017, 0.0583], ["Ga", 0.001, 0.8337, 0.0569], ["Ga", 0.0003, 0.3315, 0.0565], ["N", 0.0, 0.5, 0.071], ["N", 0.1667, 0.8333, 0.071], ["N", 0.0, 0.0, 0.071], ["N", 0.1667, 0.3333, 0.071], ["N", 0.3333, 0.6667, 0.071], ["N", 0.3333, 0.1667, 0.071], ["N", 0.5, 0.5, 0.071], ["N", 0.6667, 0.8333, 0.071], ["N", 0.5, 0.0, 0.071], ["N", 0.6667, 0.3333, 0.071], ["N", 0.8333, 0.6667, 0.071], ["N", 0.8333, 0.1667, 0.071], ["Ga", 0.0, 0.5, 0.1139], ["Ga", 0.1667, 0.8333, 0.1139], ["Ga", 0.0, 0.0, 0.1139], ["Ga", 0.1667, 0.3333, 0.1139], ["Ga", 0.3333, 0.6667, 0.1139], ["Ga", 0.3333, 0.1667, 0.1139], ["Ga", 0.5, 0.5, 0.1139], ["Ga", 0.6667, 0.8333, 0.1139], ["Ga", 0.5, 0.0, 0.1139], ["Ga", 0.6667, 0.3333, 0.1139], ["Ga", 0.8333, 0.6667, 0.1139], ["Ga", 0.8333, 0.1667, 0.1139], ["N", 0.1667, 0.6667, 0.1279], ["N", 0.3333, 1.0, 0.1279], ["N", 0.1667, 0.1667, 0.1279], ["N", 0.3333, 0.5, 0.1279], ["N", 0.5, 0.8333, 0.1279], ["N", 0.5, 0.3333, 0.1279], ["N", 0.6667, 0.6667, 0.1279], ["N", 0.8333, 1.0, 0.1279], ["N", 0.6667, 0.1667, 0.1279], ["N", 0.8333, 0.5, 0.1279], ["N", 0.0, 0.8333, 0.1279], ["N", 1.0, 0.3333, 0.1279], ["Ga", 0.1667, 0.6667, 0.1708], ["Ga", 0.3333, 1.0, 0.1708], ["Ga", 0.1667, 0.1667, 0.1708], ["Ga", 0.3333, 0.5, 0.1708], ["Ga", 0.5, 0.8333, 0.1708], ["Ga", 0.5, 0.3333, 0.1708], ["Ga", 0.6667, 0.6667, 0.1708], ["Ga", 0.8333, 1.0, 0.1708], ["Ga", 0.6667, 0.1667, 0.1708], ["Ga", 0.8333, 0.5, 0.1708], ["Ga", 0.0, 0.8333, 0.1708], ["Ga", 1.0, 0.3333, 0.1708], ["N", 0.0, 0.5, 0.1849], ["N", 0.1667, 0.8333, 0.1849], ["N", 0.0, 0.0, 0.1849], ["N", 0.1667, 0.3333, 0.1849], ["N", 0.3333, 0.6667, 0.1849], ["N", 0.3333, 0.1667, 0.1849], ["N", 0.5, 0.5, 0.1849], ["N", 0.6667, 0.8333, 0.1849], ["N", 0.5, 0.0, 0.1849], ["N", 0.6667, 0.3333, 0.1849], ["N", 0.8333, 0.6667, 0.1849], ["N", 0.8333, 0.1667, 0.1849], ["Ga", 0.0, 0.5, 0.2278], ["Ga", 0.1667, 0.8333, 0.2278], ["Ga", 0.0, 0.0, 0.2278], ["Ga", 0.1667, 0.3333, 0.2278], ["Ga", 0.3333, 0.6667, 0.2278], ["Ga", 0.3333, 0.1667, 0.2278], ["Ga", 0.5, 0.5, 0.2278], ["Ga", 0.6667, 0.8333, 0.2278], ["Ga", 0.5, 0.0, 0.2278], ["Ga", 0.6667, 0.3333, 0.2278], ["Ga", 0.8333, 0.6667, 0.2278], ["Ga", 0.8333, 0.1667, 0.2278], ["N", 0.1667, 0.6667, 0.2418], ["N", 0.3333, 1.0, 0.2418], ["N", 0.1667, 0.1667, 0.2418], ["N", 0.3333, 0.5, 0.2418], ["N", 0.5, 0.8333, 0.2418], ["N", 0.5, 0.3333, 0.2418], ["N", 0.6667, 0.6667, 0.2418], ["N", 0.8333, 1.0, 0.2418], ["N", 0.6667, 0.1667, 0.2418], ["N", 0.8333, 0.5, 0.2418], ["N", 0.0, 0.8333, 0.2418], ["N", 1.0, 0.3333, 0.2418], ["H", 0.3333, 1.0, 0.2642], ["H", 0.1667, 0.1667, 0.2642], ["H", 0.3333, 0.5, 0.2642], ["H", 0.5, 0.8333, 0.2642], ["H", 0.6667, 0.6667, 0.2642], ["H", 0.6667, 0.1667, 0.2642], ["H", 0.8333, 0.5, 0.2642], ["H", 0.0, 0.8333, 0.2642], ["H", 1.0, 0.3333, 0.2642], ["O", 0.7295, 0.9631, 0.7122], ["Y", 0.887, 0.7859, 0.8518], ["O", 0.4765, 0.8599, 0.8999], ["O", 0.6279, 0.157, 0.6972], ["Y", 0.9843, 0.315, 0.8531], ["Y", 0.4392, 0.2117, 0.7009], ["O", 0.2966, 0.4003, 0.7578], ["O", 0.4785, 0.1263, 0.9003], ["Y", 0.2716, 0.7631, 0.6825], ["O", 0.17, 0.2936, 0.8485], ["O", 0.5997, 0.4416, 0.9081], ["O", 0.413, 0.4242, 0.7061], ["Y", 0.7829, 0.7901, 0.6846], ["O", 0.4956, 0.538, 0.6538], ["Ta", 0.0814, 0.668, 0.8746], ["O", 0.1002, 0.5425, 0.8484], ["O", 0.3734, 0.9965, 0.8075], ["Ta", 0.6422, 0.3014, 0.9026], ["Ta", 0.9257, 0.0401, 0.9276], ["O", 0.0497, 0.7406, 0.8383], ["O", 0.6727, 0.6919, 0.731], ["O", 0.6497, 0.3392, 0.6555], ["O", 0.4844, 0.6409, 0.9106], ["Ta", 0.3266, 0.4808, 0.675], ["O", 0.2047, 0.1435, 0.7085], ["O", 0.4736, 0.9589, 0.6541], ["Y", 0.9838, 0.3552, 0.9354], ["O", 0.1694, 0.3534, 0.9572], ["O", 0.9468, 0.014, 0.8541], ["O", 0.5157, 0.2254, 0.8392], ["O", 0.9846, 0.2056, 0.9004], ["Y", 0.046, 0.6048, 0.8032], ["O", 0.2299, 0.7358, 0.7786], ["Ta", 0.4881, 0.8119, 0.9395], ["O", 0.5285, 0.5128, 0.9612], ["O", 0.7039, 0.9001, 0.7729], ["Y", 0.7443, 0.9349, 0.8205], ["O", 0.2247, 0.0408, 0.8564], ["O", 0.7568, 0.2324, 0.762], ["O", 0.8642, 0.1633, 0.8169], ["Y", 0.4035, 0.9936, 0.8573], ["O", 0.814, 0.6676, 0.6558], ["Ta", 0.7896, 0.3308, 0.6756], ["O", 0.3854, 0.5928, 0.8474], ["Y", 0.8707, 0.7971, 0.7618], ["O", 0.8555, 0.5907, 0.7705], ["Y", 0.1823, 0.1625, 0.7546], ["O", 0.314, 0.1375, 0.6591], ["Ta", 0.432, 0.1735, 0.7953], ["O", 0.2319, 0.8311, 0.8891], ["O", 0.9982, 0.5126, 0.9647], ["O", 0.2946, 0.2205, 0.8011], ["Y", 0.0176, 0.6795, 0.9389], ["O", 0.3452, 0.2012, 0.958], ["O", 0.4436, 0.6674, 0.7497], ["Ta", 0.6264, 0.992, 0.6795], ["O", 0.4803, 0.8355, 0.7012], ["O", 0.931, 0.686, 0.8931], ["Y", 0.206, 0.5539, 0.7479], ["O", 0.8697, 0.3926, 0.8154], ["O", 0.5385, 0.8944, 0.845], ["O", 0.9775, 0.4526, 0.7596], ["O", 0.0526, 0.5359, 0.9057], ["O", 0.9928, 0.991, 0.9607], ["Ta", 0.5076, 0.7382, 0.8703], ["Ta", 0.1338, 0.1277, 0.87], ["O", 0.1885, 0.3327, 0.6546], ["O", 0.3296, 0.6781, 0.9588], ["O", 0.5279, 0.5198, 0.786], ["O", 0.6281, 0.3303, 0.7905], ["O", 0.7527, 0.3106, 0.9325], ["O", 0.6791, 0.8774, 0.655], ["O", 0.3187, 0.6356, 0.6524], ["Ta", 0.5786, 0.8589, 0.7419], ["O", 0.2768, 0.2314, 0.9002], ["Ta", 0.7699, 0.411, 0.7526], ["O", 0.1512, 0.8422, 0.6572], ["Ta", 0.1316, 0.981, 0.6833], ["O", 0.1193, 0.9216, 0.7629], ["O", 0.5983, 0.4022, 0.7375], ["Ta", 0.5033, 0.5167, 0.746], ["O", 0.6318, 0.802, 0.9612], ["O", 0.9982, 0.9858, 0.657], ["O", 0.7703, 0.8873, 0.9143], ["O", 0.858, 0.8296, 0.8068], ["Ta", 0.2656, 0.8867, 0.7507], ["Ta", 0.7042, 0.3768, 0.8311], ["O", 0.9506, 0.4555, 0.6552], ["O", 0.8644, 0.142, 0.9566], ["Y", 0.685, 0.659, 0.9296], ["Y", 0.3566, 0.3931, 0.932], ["O", 0.739, 0.5474, 0.8403], ["O", 0.8396, 0.669, 0.9604], ["O", 0.4702, 0.9363, 0.7532], ["O", 0.6782, 0.7632, 0.8589], ["O", 0.178, 0.7266, 0.7265], ["O", 0.2362, 0.5407, 0.7024], ["O", 0.7604, 0.3226, 0.8692], ["O", 0.1818, 0.8655, 0.9587], ["O", 0.057, 0.9991, 0.9065], ["Y", 0.2688, 0.0415, 0.9249], ["Y", 0.3167, 0.4316, 0.8117], ["O", 0.1145, 0.4155, 0.7978], ["O", 0.2937, 0.9676, 0.7076], ["O", 0.7932, 0.1664, 0.6573], ["O", 0.5038, 0.9698, 0.9586], ["O", 0.9813, 0.8709, 0.7098], ["Ta", 0.9289, 0.2706, 0.7812], ["O", 0.9886, 0.1659, 0.7613], ["O", 0.8232, 0.4242, 0.712], ["O", 0.3843, 0.1326, 0.7546]]}, "structure_after_r2scan": {"lattice_angstrom": [[9.567, 5.524, 0.0], [-9.567, 5.524, 0.0], [0.0, 0.0, 45.609]], "sites_fractional": [["Ga", 0.9953, 0.4971, 0.6153], ["Ga", 0.1612, 0.8345, 0.6162], ["Ga", 0.9984, 0.9983, 0.616], ["Ga", 0.167, 0.3307, 0.6142], ["Ga", 0.3321, 0.6627, 0.6129], ["Ga", 0.33, 0.1635, 0.6186], ["Ga", 0.5006, 0.5062, 0.6145], ["Ga", 0.6653, 0.8351, 0.6147], ["Ga", 0.4931, 0.9949, 0.6142], ["Ga", 0.6613, 0.3355, 0.6139], ["Ga", 0.8304, 0.6663, 0.6166], ["Ga", 0.8302, 0.1663, 0.6155], ["N", 0.1622, 0.6664, 0.6022], ["N", 0.3294, 0.9992, 0.6015], ["N", 0.1657, 0.1632, 0.6018], ["N", 0.3303, 0.4965, 0.5993], ["N", 0.4983, 0.8315, 0.6002], ["N", 0.4936, 0.3328, 0.6023], ["N", 0.667, 0.6706, 0.6005], ["N", 0.8343, 0.0031, 0.6016], ["N", 0.6623, 0.166, 0.6016], ["N", 0.8303, 0.4996, 0.601], ["N", 0.9969, 0.8325, 0.6011], ["N", 0.9984, 0.3311, 0.6018], ["Ga", 0.1657, 0.6671, 0.5588], ["Ga", 0.3323, 0.0002, 0.5588], ["Ga", 0.1669, 0.1657, 0.5589], ["Ga", 0.3332, 0.4993, 0.5575], ["Ga", 0.5003, 0.8331, 0.5578], ["Ga", 0.498, 0.3327, 0.5589], ["Ga", 0.6672, 0.6674, 0.5583], ["Ga", 0.8341, 0.0006, 0.5586], ["Ga", 0.6662, 0.1666, 0.5585], ["Ga", 0.8331, 0.5008, 0.5584], ["Ga", 0.9994, 0.8331, 0.5587], ["Ga", 1.0, 0.333, 0.5586], ["N", 0.0, 0.5, 0.5442], ["N", 0.1667, 0.8333, 0.5442], ["N", 0.0, 0.0, 0.5442], ["N", 0.1667, 0.3333, 0.5442], ["N", 0.3333, 0.6667, 0.5442], ["N", 0.3333, 0.1667, 0.5442], ["N", 0.5, 0.5, 0.5442], ["N", 0.6667, 0.8333, 0.5442], ["N", 0.5, 0.0, 0.5442], ["N", 0.6667, 0.3333, 0.5442], ["N", 0.8333, 0.6667, 0.5442], ["N", 0.8333, 0.1667, 0.5442], ["Ga", 0.0, 0.5, 0.5013], ["Ga", 0.1667, 0.8333, 0.5013], ["Ga", 0.0, 0.0, 0.5013], ["Ga", 0.1667, 0.3333, 0.5013], ["Ga", 0.3333, 0.6667, 0.5013], ["Ga", 0.3333, 0.1667, 0.5013], ["Ga", 0.5, 0.5, 0.5013], ["Ga", 0.6667, 0.8333, 0.5013], ["Ga", 0.5, 0.0, 0.5013], ["Ga", 0.6667, 0.3333, 0.5013], ["Ga", 0.8333, 0.6667, 0.5013], ["Ga", 0.8333, 0.1667, 0.5013], ["N", 0.1667, 0.6667, 0.4873], ["N", 0.3333, 1.0, 0.4873], ["N", 0.1667, 0.1667, 0.4873], ["N", 0.3333, 0.5, 0.4873], ["N", 0.5, 0.8333, 0.4873], ["N", 0.5, 0.3333, 0.4873], ["N", 0.6667, 0.6667, 0.4873], ["N", 0.8333, 1.0, 0.4873], ["N", 0.6667, 0.1667, 0.4873], ["N", 0.8333, 0.5, 0.4873], ["N", 0.0, 0.8333, 0.4873], ["N", 1.0, 0.3333, 0.4873], ["Ga", 0.1667, 0.6667, 0.4443], ["Ga", 0.3333, 1.0, 0.4443], ["Ga", 0.1667, 0.1667, 0.4443], ["Ga", 0.3333, 0.5, 0.4443], ["Ga", 0.5, 0.8333, 0.4443], ["Ga", 0.5, 0.3333, 0.4443], ["Ga", 0.6667, 0.6667, 0.4443], ["Ga", 0.8333, 1.0, 0.4443], ["Ga", 0.6667, 0.1667, 0.4443], ["Ga", 0.8333, 0.5, 0.4443], ["Ga", 0.0, 0.8333, 0.4443], ["Ga", 1.0, 0.3333, 0.4443], ["N", 0.0, 0.5, 0.4303], ["N", 0.1667, 0.8333, 0.4303], ["N", 0.0, 0.0, 0.4303], ["N", 0.1667, 0.3333, 0.4303], ["N", 0.3333, 0.6667, 0.4303], ["N", 0.3333, 0.1667, 0.4303], ["N", 0.5, 0.5, 0.4303], ["N", 0.6667, 0.8333, 0.4303], ["N", 0.5, 0.0, 0.4303], ["N", 0.6667, 0.3333, 0.4303], ["N", 0.8333, 0.6667, 0.4303], ["N", 0.8333, 0.1667, 0.4303], ["Ga", 0.0, 0.5, 0.3874], ["Ga", 0.1667, 0.8333, 0.3874], ["Ga", 0.0, 0.0, 0.3874], ["Ga", 0.1667, 0.3333, 0.3874], ["Ga", 0.3333, 0.6667, 0.3874], ["Ga", 0.3333, 0.1667, 0.3874], ["Ga", 0.5, 0.5, 0.3874], ["Ga", 0.6667, 0.8333, 0.3874], ["Ga", 0.5, 0.0, 0.3874], ["Ga", 0.6667, 0.3333, 0.3874], ["Ga", 0.8333, 0.6667, 0.3874], ["Ga", 0.8333, 0.1667, 0.3874], ["N", 0.1667, 0.6667, 0.3734], ["N", 0.3333, 1.0, 0.3734], ["N", 0.1667, 0.1667, 0.3734], ["N", 0.3333, 0.5, 0.3734], ["N", 0.5, 0.8333, 0.3734], ["N", 0.5, 0.3333, 0.3734], ["N", 0.6667, 0.6667, 0.3734], ["N", 0.8333, 1.0, 0.3734], ["N", 0.6667, 0.1667, 0.3734], ["N", 0.8333, 0.5, 0.3734], ["N", 0.0, 0.8333, 0.3734], ["N", 1.0, 0.3333, 0.3734], ["H", 0.3333, 1.0, 0.351], ["H", 0.1667, 0.1667, 0.351], ["H", 0.3333, 0.5, 0.351], ["H", 0.5, 0.8333, 0.351], ["H", 0.6667, 0.6667, 0.351], ["H", 0.6667, 0.1667, 0.351], ["H", 0.8333, 0.5, 0.351], ["H", 0.0, 0.8333, 0.351], ["H", 1.0, 0.3333, 0.351], ["Ga", 0.0026, 0.502, 0.0034], ["Ga", 0.1731, 0.8413, 0.9989], ["Ga", 0.0021, 0.9991, 0.0003], ["Ga", 0.1682, 0.3349, 0.9975], ["Ga", 0.331, 0.6657, 0.9999], ["Ga", 0.3358, 0.1722, 0.9977], ["Ga", 0.5062, 0.5046, 0.0003], ["Ga", 0.6643, 0.8295, 0.0013], ["Ga", 0.5001, 0.9973, 0.9987], ["Ga", 0.669, 0.3338, 0.0057], ["Ga", 0.8356, 0.6693, 0.0003], ["Ga", 0.8386, 0.1597, 0.997], ["N", 0.1702, 0.6728, 0.0146], ["N", 0.3396, 0.0072, 0.013], ["N", 0.1687, 0.1694, 0.0133], ["N", 0.3348, 0.5005, 0.0133], ["N", 0.4987, 0.8325, 0.0146], ["N", 0.5025, 0.3345, 0.0143], ["N", 0.6709, 0.6683, 0.0152], ["N", 0.8324, 0.9963, 0.014], ["N", 0.6715, 0.1653, 0.0116], ["N", 0.8331, 0.5011, 0.0152], ["N", 0.0041, 0.8341, 0.0143], ["N", 0.9995, 0.3297, 0.0134], ["Ga", 0.1684, 0.669, 0.057], ["Ga", 0.334, 0.0012, 0.0561], ["Ga", 0.1671, 0.1675, 0.0561], ["Ga", 0.3328, 0.4999, 0.0563], ["Ga", 0.4994, 0.8328, 0.0569], ["Ga", 0.4985, 0.3331, 0.0573], ["Ga", 0.6674, 0.667, 0.0573], ["Ga", 0.8334, 0.9995, 0.0567], ["Ga", 0.6676, 0.1646, 0.0566], ["Ga", 0.834, 0.5016, 0.058], ["Ga", 0.001, 0.8337, 0.0567], ["Ga", 0.0003, 0.3316, 0.0564], ["N", 0.0, 0.5, 0.071], ["N", 0.1667, 0.8333, 0.071], ["N", 0.0, 0.0, 0.071], ["N", 0.1667, 0.3333, 0.071], ["N", 0.3333, 0.6667, 0.071], ["N", 0.3333, 0.1667, 0.071], ["N", 0.5, 0.5, 0.071], ["N", 0.6667, 0.8333, 0.071], ["N", 0.5, 0.0, 0.071], ["N", 0.6667, 0.3333, 0.071], ["N", 0.8333, 0.6667, 0.071], ["N", 0.8333, 0.1667, 0.071], ["Ga", 0.0, 0.5, 0.1139], ["Ga", 0.1667, 0.8333, 0.1139], ["Ga", 0.0, 0.0, 0.1139], ["Ga", 0.1667, 0.3333, 0.1139], ["Ga", 0.3333, 0.6667, 0.1139], ["Ga", 0.3333, 0.1667, 0.1139], ["Ga", 0.5, 0.5, 0.1139], ["Ga", 0.6667, 0.8333, 0.1139], ["Ga", 0.5, 0.0, 0.1139], ["Ga", 0.6667, 0.3333, 0.1139], ["Ga", 0.8333, 0.6667, 0.1139], ["Ga", 0.8333, 0.1667, 0.1139], ["N", 0.1667, 0.6667, 0.1279], ["N", 0.3333, 1.0, 0.1279], ["N", 0.1667, 0.1667, 0.1279], ["N", 0.3333, 0.5, 0.1279], ["N", 0.5, 0.8333, 0.1279], ["N", 0.5, 0.3333, 0.1279], ["N", 0.6667, 0.6667, 0.1279], ["N", 0.8333, 1.0, 0.1279], ["N", 0.6667, 0.1667, 0.1279], ["N", 0.8333, 0.5, 0.1279], ["N", 0.0, 0.8333, 0.1279], ["N", 1.0, 0.3333, 0.1279], ["Ga", 0.1667, 0.6667, 0.1708], ["Ga", 0.3333, 1.0, 0.1708], ["Ga", 0.1667, 0.1667, 0.1708], ["Ga", 0.3333, 0.5, 0.1708], ["Ga", 0.5, 0.8333, 0.1708], ["Ga", 0.5, 0.3333, 0.1708], ["Ga", 0.6667, 0.6667, 0.1708], ["Ga", 0.8333, 1.0, 0.1708], ["Ga", 0.6667, 0.1667, 0.1708], ["Ga", 0.8333, 0.5, 0.1708], ["Ga", 0.0, 0.8333, 0.1708], ["Ga", 1.0, 0.3333, 0.1708], ["N", 0.0, 0.5, 0.1849], ["N", 0.1667, 0.8333, 0.1849], ["N", 0.0, 0.0, 0.1849], ["N", 0.1667, 0.3333, 0.1849], ["N", 0.3333, 0.6667, 0.1849], ["N", 0.3333, 0.1667, 0.1849], ["N", 0.5, 0.5, 0.1849], ["N", 0.6667, 0.8333, 0.1849], ["N", 0.5, 0.0, 0.1849], ["N", 0.6667, 0.3333, 0.1849], ["N", 0.8333, 0.6667, 0.1849], ["N", 0.8333, 0.1667, 0.1849], ["Ga", 0.0, 0.5, 0.2278], ["Ga", 0.1667, 0.8333, 0.2278], ["Ga", 0.0, 0.0, 0.2278], ["Ga", 0.1667, 0.3333, 0.2278], ["Ga", 0.3333, 0.6667, 0.2278], ["Ga", 0.3333, 0.1667, 0.2278], ["Ga", 0.5, 0.5, 0.2278], ["Ga", 0.6667, 0.8333, 0.2278], ["Ga", 0.5, 0.0, 0.2278], ["Ga", 0.6667, 0.3333, 0.2278], ["Ga", 0.8333, 0.6667, 0.2278], ["Ga", 0.8333, 0.1667, 0.2278], ["N", 0.1667, 0.6667, 0.2418], ["N", 0.3333, 1.0, 0.2418], ["N", 0.1667, 0.1667, 0.2418], ["N", 0.3333, 0.5, 0.2418], ["N", 0.5, 0.8333, 0.2418], ["N", 0.5, 0.3333, 0.2418], ["N", 0.6667, 0.6667, 0.2418], ["N", 0.8333, 1.0, 0.2418], ["N", 0.6667, 0.1667, 0.2418], ["N", 0.8333, 0.5, 0.2418], ["N", 0.0, 0.8333, 0.2418], ["N", 1.0, 0.3333, 0.2418], ["H", 0.3333, 1.0, 0.2642], ["H", 0.1667, 0.1667, 0.2642], ["H", 0.3333, 0.5, 0.2642], ["H", 0.5, 0.8333, 0.2642], ["H", 0.6667, 0.6667, 0.2642], ["H", 0.6667, 0.1667, 0.2642], ["H", 0.8333, 0.5, 0.2642], ["H", 0.0, 0.8333, 0.2642], ["H", 1.0, 0.3333, 0.2642], ["O", 0.7345, 0.9641, 0.7121], ["Y", 0.8877, 0.7824, 0.8514], ["O", 0.4827, 0.8616, 0.9], ["O", 0.6334, 0.1581, 0.697], ["Y", 0.9886, 0.3187, 0.8538], ["Y", 0.4444, 0.2132, 0.701], ["O", 0.3009, 0.4004, 0.7576], ["O", 0.4788, 0.1255, 0.9003], ["Y", 0.2767, 0.7653, 0.683], ["O", 0.171, 0.2917, 0.8485], ["O", 0.5998, 0.4397, 0.9081], ["O", 0.4185, 0.427, 0.706], ["Y", 0.7877, 0.791, 0.6847], ["O", 0.4985, 0.5409, 0.6536], ["Ta", 0.0842, 0.6679, 0.8744], ["O", 0.1072, 0.5451, 0.8483], ["O", 0.3763, 0.9959, 0.8071], ["Ta", 0.6429, 0.2998, 0.9032], ["Ta", 0.9287, 0.0392, 0.9274], ["O", 0.0535, 0.7408, 0.8383], ["O", 0.6784, 0.6942, 0.7313], ["O", 0.6551, 0.3416, 0.6557], ["O", 0.485, 0.6404, 0.9107], ["Ta", 0.3298, 0.4823, 0.675], ["O", 0.2114, 0.1461, 0.7087], ["O", 0.478, 0.9591, 0.6541], ["Y", 0.9812, 0.3525, 0.9355], ["O", 0.1685, 0.3515, 0.9571], ["O", 0.9503, 0.0108, 0.854], ["O", 0.5203, 0.2226, 0.839], ["O", 0.9839, 0.2035, 0.9005], ["Y", 0.0519, 0.6046, 0.8033], ["O", 0.2355, 0.7352, 0.7787], ["Ta", 0.4886, 0.8116, 0.9395], ["O", 0.5281, 0.511, 0.9612], ["O", 0.7077, 0.9042, 0.7733], ["Y", 0.7486, 0.9368, 0.8208], ["O", 0.2298, 0.0419, 0.856], ["O", 0.7628, 0.2335, 0.7623], ["O", 0.8704, 0.1648, 0.8176], ["Y", 0.4062, 0.9929, 0.857], ["O", 0.8189, 0.6711, 0.6555], ["Ta", 0.7943, 0.3316, 0.6758], ["O", 0.3899, 0.5912, 0.8473], ["Y", 0.8758, 0.7973, 0.762], ["O", 0.8605, 0.5911, 0.7706], ["Y", 0.1867, 0.1628, 0.7548], ["O", 0.3199, 0.1398, 0.659], ["Ta", 0.4366, 0.1741, 0.7953], ["O", 0.2345, 0.8301, 0.8891], ["O", 0.0011, 0.5137, 0.9644], ["O", 0.2988, 0.2209, 0.801], ["Y", 0.0176, 0.6783, 0.9383], ["O", 0.3462, 0.2009, 0.9581], ["O", 0.4486, 0.6677, 0.7493], ["Ta", 0.6318, 0.993, 0.6794], ["O", 0.4862, 0.8361, 0.7011], ["O", 0.9325, 0.6838, 0.8927], ["Y", 0.2107, 0.554, 0.748], ["O", 0.8747, 0.3926, 0.8161], ["O", 0.5401, 0.8927, 0.8448], ["O", 0.9819, 0.4536, 0.7603], ["O", 0.0491, 0.5304, 0.9051], ["O", 0.9983, 0.9921, 0.9606], ["Ta", 0.5105, 0.7375, 0.8702], ["Ta", 0.1364, 0.126, 0.8696], ["O", 0.192, 0.3342, 0.6546], ["O", 0.3296, 0.6765, 0.9587], ["O", 0.5306, 0.5177, 0.786], ["O", 0.6334, 0.3299, 0.7906], ["O", 0.7504, 0.309, 0.9339], ["O", 0.6848, 0.8791, 0.6548], ["O", 0.3203, 0.6363, 0.6524], ["Ta", 0.5844, 0.8598, 0.7419], ["O", 0.2757, 0.2294, 0.9005], ["Ta", 0.7746, 0.4115, 0.7528], ["O", 0.1571, 0.8448, 0.6573], ["Ta", 0.1373, 0.9837, 0.6834], ["O", 0.1236, 0.9218, 0.763], ["O", 0.6027, 0.4029, 0.7374], ["Ta", 0.508, 0.5179, 0.746], ["O", 0.6316, 0.8004, 0.9612], ["O", 0.0049, 0.9889, 0.6569], ["O", 0.7735, 0.8854, 0.9144], ["O", 0.8584, 0.8285, 0.8068], ["Ta", 0.2713, 0.8874, 0.7513], ["Ta", 0.7084, 0.376, 0.8314], ["O", 0.9536, 0.4566, 0.6549], ["O", 0.8646, 0.1395, 0.9568], ["Y", 0.6846, 0.6568, 0.9296], ["Y", 0.3561, 0.3928, 0.9319], ["O", 0.7413, 0.5464, 0.8403], ["O", 0.84, 0.6673, 0.9602], ["O", 0.4751, 0.9372, 0.7528], ["O", 0.6811, 0.7633, 0.8592], ["O", 0.1837, 0.728, 0.7268], ["O", 0.2395, 0.5417, 0.7023], ["O", 0.7619, 0.3218, 0.8701], ["O", 0.1818, 0.8632, 0.9585], ["O", 0.0589, 0.9971, 0.9062], ["Y", 0.2699, 0.0413, 0.925], ["Y", 0.3207, 0.431, 0.8114], ["O", 0.1196, 0.4174, 0.7978], ["O", 0.2975, 0.9687, 0.7077], ["O", 0.7975, 0.1672, 0.657], ["O", 0.5027, 0.969, 0.9586], ["O", 0.9864, 0.8731, 0.7096], ["Ta", 0.9342, 0.2711, 0.7817], ["O", 0.9942, 0.168, 0.7614], ["O", 0.8287, 0.4249, 0.7123], ["O", 0.3892, 0.1325, 0.7546]]}, "definitions": "The barrier for holes is the channel's valence edge less the insulator's, and that for electrons is the insulator's conduction edge less the channel's. By our own rule, the glass's valence edge passes over one filled level for every 20 anions, which in oxides usually puts it 0.2 to 0.7 eV under the highest, and with nitrogen can put it further. Its conduction edge passes over up to as many empty levels that are spread over fewer than ten atoms.", "run_times": ["r²SCAN and HSE06 on the channel's crystal (4 atoms): 11 s on 16 vCPUs (Intel Xeon).", "melt, quench and vibrations of the glass with PET-MAD, 6 runs (96 atoms): 1,339 to 1,531 s each on 4 vCPUs (AMD EPYC).", "r²SCAN relaxation of the glass in the DFT code, 6 runs (96 atoms): 94 to 526 s each on 16 vCPUs (AMD EPYC, Intel Xeon).", "levels of the glass in the DFT code, once with HSE06 and twice with dielectric-dependent PBE0, 6 runs (96 atoms): 187 to 313 s each on 16 vCPUs (AMD EPYC, Intel Xeon).", "melt and quench of the insulator on the channel with PET-MAD, 10 runs (279 atoms): 1,312 to 1,697 s each on 16 vCPUs (AMD EPYC).", "r²SCAN relaxation of the stack in the DFT code, 10 runs (369 atoms): 405 to 625 s each on 16 vCPUs (AMD EPYC)."]}